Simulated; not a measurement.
{"formula": "CsZn4(BO3)3", "space_group": "P2/c", "property": "band gap under pressure", "method": {"name": "r²SCAN, from cells of slightly less and more volume with the shape and atoms relaxed, at 0 K", "program": "dft", "known_error": "In our tests of r²SCAN on nine mostly stiff crystals without moments, the gap's dE/d ln V was on average 1.0 eV from the measured one and its dE/dP 7 meV per GPa, though a soft crystal's error per GPa can be many times that."}, "notes": ["The remaining notes are on the crystal's structure and ground state.", "The gap in r²SCAN is typically 20 to 30% too narrow, by our tests."], "caution": "Some of these results are doubtful; see the notes after them.", "structure": {"cell": {"a": 6.859, "b": 5.015, "c": 12.951, "beta": 92.51}, "sites": [["Cs", "2e", 0, 0.24, 0.25], ["Zn", "4g", 0.212, 0.3333, 0.5609], ["Zn", "4g", 0.4867, 0.1468, 0.1263], ["B", "2f", 0.5, 0.6517, 0.25], ["B", "4g", 0.193, 0.1534, 0.958], ["O", "2f", 0.5, 0.3753, 0.25], ["O", "4g", 0.044, 0.2482, 0.8981], ["O", "4g", 0.271, 0.1017, 0.4426], ["O", "4g", 0.2769, 0.2981, 0.04], ["O", "4g", 0.4055, 0.2107, 0.6707]], "relaxed_in": "r²SCAN", "starting_structure": "a calculated one from the Materials Project"}, "values": {"gap_slope_with_pressure_meV_per_GPa": null, "gap_slope_with_log_volume_eV": null, "least_direct_gap_slope_with_log_volume_eV": -2.41, "hydrostatic_bulk_modulus_GPa": 61.8}, "ground_state": {"method": "r²SCAN", "program": "dft", "energy_above_hull_meV_per_atom": 2, "band_gap_eV": 3.5, "magnetic_order": "none"}, "notes_on_the_results": {"notes": ["With 2% less and more volume (steps of 0.02 in ln V), and the shape and atoms relaxed, the pressure changes by +1.20 and −1.27 GPa, which is a bulk modulus of 61.8 GPa. Each 1% of volume changes a by 0.54%, b by 0.10% and c by 0.39%, and the angles too.", "The r²SCAN gap changes by +40 meV when squeezed and by −49 meV when stretched. Those make no single slope. The squeezed side alone gives a dE/d ln V of −2.01 eV and the stretched side −2.44, and neither counts as a result.", "The least direct gap changes by +46 meV when squeezed and by −51 meV when stretched, so its dE/d ln V is −2.41 eV and its dE/dP is 39.1 meV per GPa."]}, "run_times": {"this_property": ["r²SCAN relaxation in a fixed cell, 9 runs (34 atoms, 80 k-points): from 15 s (2 steps) to 38 s (5 steps) on 16 vCPUs, summing to 4.8 min.", "r²SCAN single point with band energies, 3 runs (34 atoms, 24 k-points, bands at 33 k-points): 10 to 12 s each on 16 vCPUs (AMD EPYC), summing to 33 s.", "Together these used 85 vCPU-minutes."]}}